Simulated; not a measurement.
{"formula": "FePt8Cu2", "space_group": "C2/m", "property": "orbital make-up of the electronic states", "method": {"name": "r²SCAN, with Löwdin's projections of the states", "program": "our DFT code", "known_error": "In our tests on 61 crystals, our DFT code and VASP agreed within 0.05 eV on a centre and 1 point on a share nine times in ten, but another choice of orbitals often changes a share by 10 to 60% of itself, and typically moves a centre by 0.1 eV, or by 0.3 for an early metal's d and 0.7 for a metal's p."}, "notes": ["Our DFT code projects the states on free atoms' orbitals, made orthogonal by Löwdin's method, and our own script averages over energy, so counts and shares are approximate.", "A shell's centre is the mean energy of the middle 80% of its filled states, over all its element's atoms, and its marks are the means around their 10% and 90% points. Its count includes its share of the bonds, so a formally empty shell has one too.", "Energies are from the Fermi level, and states are counted down to −12 eV. A shell may have gaps between its marks, so its centre is a mean and needn't be a level. Weight in a distant band can pull a mark far out, and the centre too.", "Densities of states are of both spins, and are converged to about 5%, except beside narrow peaks and in dips. Those at the Fermi level are averaged over about 0.1 eV, so beside a steep edge they take in its tail.", "The rest of the states lies in shells that aren't named, such as most elements' outer s, or in no orbital, as between the atoms. Most metals' empty p shells aren't projected on, so their neighbours' counts and shares take in part of that weight.", "These states are calculated without spin–orbit coupling, which would split Pt 5d.", "The remaining notes are on the crystal's structure and ground state.", "r²SCAN puts the magnetic metals Cr, Fe and Co too low in energy beside many of their compounds, so one that has been made can seem unstable, most of all where that element is among its competing phases.", "r²SCAN can give a metal moments that are too large, or that the real one lacks, and can choose the wrong order."], "structure": {"cell": {"a": 13.874, "b": 3.896, "c": 6.122, "beta": 105.86}, "sites": [["Fe", "2a", 0, 0, 0], ["Pt", "4i", 0.095, 0, 0.4473], ["Pt", "4i", 0.181, 0, 0.9152], ["Pt", "4i", 0.3631, 0, 0.815], ["Pt", "4i", 0.453, 0, 0.2728], ["Cu", "4i", 0.2736, 0, 0.3664]], "relaxed_in": "r²SCAN", "starting_structure": "a calculated one from the Alexandria database"}, "values": {"filled_shells": {"Fe 3d": {"electrons_per_atom": 6.4, "centre_eV": -4.1, "lower_mark_eV": -6.2, "upper_mark_eV": -1.3}, "Pt 5d": {"electrons_per_atom": 9.0, "centre_eV": -3.48, "lower_mark_eV": -6.1, "upper_mark_eV": -0.8}, "Cu 3d": {"electrons_per_atom": 9.7, "centre_eV": -2.38, "lower_mark_eV": -4.2, "upper_mark_eV": -1.1}}, "states_at_the_fermi_level_per_eV_per_atom": 0.78, "mean_states_per_eV_per_atom_in_ranges_from_the_fermi_level": {"−1.5 to 0 eV": 1.22, "−0.3 to 0 eV": 0.82, "0 to 0.3 eV": 0.71, "0 to 1.5 eV": 0.61}, "shares_at_the_fermi_level_percent": {"Pt 5d": 79, "Fe 3d": 6, "Cu 3d": 6, "the rest": 9}, "states_at_the_fermi_level_per_eV_per_atom_of_its_element": {"Fe 3d": 0.54, "Pt 5d": 0.84, "Cu 3d": 0.24}}, "ground_state": {"method": "r²SCAN", "program": "our DFT code", "energy_above_hull_meV_per_atom": 35, "magnetic_order": "antiferromagnetic"}, "notes_on_the_results": {"notes": ["Within 1.5 eV of the Fermi level the density of states, per eV and atom and averaged over about 0.1 eV, is highest (1.64) at −1.30 eV. Within 1.5 eV of the Fermi level it is lowest (0.34) at the upper end of that range."]}, "run_times": {"this_property": ["Our DFT code, r²SCAN single point with density of states (22 atoms, 300 k-points, 1,944-point k-mesh for the density of states, spin-polarised): 8.0 min on 16 vCPUs (AMD EPYC)."]}}